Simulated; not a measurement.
{"formula": "Li5ReN4", "space_group": "Pmmn", "property": "Seebeck coefficient against doping and temperature", "of": {"carriers": "electrons"}, "method": {"name": "Boltzmann equation at a constant relaxation time, on HSE06's bands with spin–orbit coupling, as our own script fitted them to its levels and r²SCAN's", "program": "The DFT code and BoltzTraP2 26.3.1", "known_error": "In our only tests with gaps over 1 eV in r²SCAN, on three oxides and TiCoSb, whose gaps reach 2.2 eV, it fell short of all 14 measured coefficients, typically by a third."}, "notes": ["BoltzTraP2 interpolated the bands from 117 k-points that symmetry leaves distinct, and misses further points near the edges by about 1 meV.", "Each mass is that of one parabolic band with as many electrons and the same conductivity or Seebeck coefficient.", "The values without an axis are for grains of all orientations side by side.", "While one sign of carrier conducts, the coefficient depends on how the relaxation time changes with energy, and not on its length. The second set of values has scattering in proportion to the density of states, which in doped crystals missed measurements by more, nearly always falling short, and sometimes had the wrong sign.", "Doping only moves the Fermi level in the static crystal's bands, which is crude at 10²¹ per cm³. Phonon drag and polarons are left out, and whether the crystal can be so doped or so heated isn't calculated.", "The remaining notes are on the crystal's structure and ground state.", "The gap in r²SCAN is typically 20 to 30% too narrow, by our tests."], "caution": "Some of these results are doubtful; see the notes after them.", "values": {"net_doping_per_cm3": [1e+18, 1e+19, 1e+20, 1e+21], "seebeck_coefficient_microvolt_per_K": {"300 K": [-590, -392, -201, -65], "600 K": [-684, -486, -292, -126], "900 K": [-747, -549, -353, -173]}, "seebeck_coefficient_with_scattering_by_density_of_states_microvolt_per_K": {"300 K": [-542, -345, -159, -18], "600 K": [-622, -424, -229, -52], "900 K": [-673, -475, -278, -92]}, "seebeck_coefficient_by_axis_microvolt_per_K": {"a": {"300 K": [-586, -388, -198, -62], "600 K": [-677, -479, -284, -116], "900 K": [-737, -539, -342, -162]}, "b": {"300 K": [-591, -394, -204, -70], "600 K": [-691, -493, -298, -134], "900 K": [-756, -557, -361, -181]}, "c": {"300 K": [-592, -394, -202, -60], "600 K": [-681, -483, -288, -123], "900 K": [-744, -546, -350, -170]}}, "conductivity_over_relaxation_time_1e18_per_ohm_m_s": {"300 K": [0.014, 0.14, 1.4, 13], "600 K": [0.013, 0.13, 1.3, 11], "900 K": [0.011, 0.11, 1.0, 9.1]}, "conductivity_over_relaxation_time_by_axis_1e18_per_ohm_m_s": {"a": {"300 K": [0.015, 0.15, 1.5, 13], "600 K": [0.013, 0.13, 1.3, 11], "900 K": [0.01, 0.1, 1.0, 8.5]}, "b": {"300 K": [0.019, 0.19, 1.9, 18], "600 K": [0.018, 0.18, 1.8, 16], "900 K": [0.015, 0.15, 1.5, 13]}, "c": {"300 K": [0.0084, 0.085, 0.85, 7.4], "600 K": [0.0077, 0.077, 0.76, 6.5], "900 K": [0.0062, 0.062, 0.61, 5.3]}}, "fermi_level_above_the_conduction_band_bottom_eV": {"300 K": [-0.11, -0.05, 0.02, 0.16], "600 K": [-0.28, -0.16, -0.04, 0.13], "900 K": [-0.48, -0.31, -0.12, 0.08]}, "conductivity_mass_in_electron_masses": {"300 K": [2.0, 2.0, 2.0, 2.2], "600 K": [2.2, 2.2, 2.2, 2.5], "900 K": [2.7, 2.7, 2.7, 3.1]}, "seebeck_mass_in_electron_masses": {"300 K": [2.1, 2.1, 2.1, 2.2], "600 K": [2.2, 2.2, 2.2, 2.4], "900 K": [2.4, 2.4, 2.4, 2.5]}, "highest_power_factor_over_relaxation_time_1e10_W_per_m_K2_s": {"300 K": 6.3, "600 K": 18, "900 K": 27}, "doping_at_that_power_factor_per_cm3": {"300 K": 2e+20, "600 K": 9e+20, "900 K": 1e+21}, "seebeck_coefficient_at_that_power_factor_microvolt_per_K": {"300 K": -137, "600 K": -130, "900 K": -173}, "gap_of_these_bands_eV": 4.08}, "structure": {"origin_choice": 2, "cell": {"a": 6.602, "b": 6.683, "c": 4.866}, "sites": [["Li", "2a", 0.25, 0.25, 0.1983], ["Li", "8g", 0.0127, 0.5514, 0.2553], ["Re", "2b", 0.25, 0.75, 0.7775], ["N", "4e", 0.25, 0.5219, 0.9815], ["N", "4f", 0.5204, 0.25, 0.427]], "relaxed_in": "r²SCAN", "starting_structure": "a calculated one from the Materials Project"}, "ground_state": {"method": "r²SCAN", "program": "dft", "energy_above_hull_meV_per_atom": 0, "magnetic_order": "none"}, "notes_on_the_results": {"notes": ["The bands are r²SCAN's, corrected by a fit to HSE06's own levels at 51 k-points. Near the edges the fit misses a point that is left out of it by about 4 meV, on average.", "The bands have a gap of 4.08 eV, against a gap of 3.32 eV in r²SCAN with spin–orbit coupling.", "Within 0.3 eV of their bottom, the conduction bands have minima at Γ (one valley) and at the zone-boundary point k = (0.5, 0.5, 0) (one valley, shared by 2 bands, 0.21 eV higher). Here k is in the reciprocal axes of the conventional cell. Valleys with a barrier of under 15 meV between them count as one.", "The highest power factor is sought among the dopings of 10¹⁷ to 10²¹ per cm³ that give the coefficient the carriers' own sign, and leave the Fermi level within 0.5 eV of the gap. At 900 K it is still rising at one of those limits."]}, "run_times": {"this_property": ["r²SCAN+SOC single point with band energies, 4 runs (20 atoms, 48 k-points): from 8 s (bands at 9 k-points) to 27 s (bands at 100 k-points) on 16 vCPUs (AMD EPYC), summing to 62 s.", "Gaussian-process model of a hybrid's correction to the bands, 3 runs: 1 to 2 s each on 4 vCPUs (Intel Xeon), summing to 4 s.", "HSE06+SOC single point with band energies, 2 runs (20 atoms, 16 k-points, light settings): 97 s (bands at 19 k-points) and 2.2 min (bands at 23 k-points) on 16 vCPUs (AMD EPYC).", "BoltzTraP2, band interpolation and Boltzmann transport (20 atoms, 14 bands, 117 irreducible k-points): 4 s on 4 vCPUs (Intel Xeon).", "BoltzTraP2, band interpolation and search for valleys (20 atoms, 14 bands, 117 irreducible k-points): 2 s on 4 vCPUs (Intel Xeon).", "Together these used 78 vCPU-minutes."]}}